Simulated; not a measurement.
{"formula": "BeSiP2", "space_group": "I-42d", "property": "point defect", "of": {"defect": "interstitial H"}, "method": {"name": "HSE06 supercell at one k-point, with the atoms held where r²SCAN left them after a search in PBEsol, and corrected for its size", "program": "VASP 6.6.1, with our DFT code for the band gap and the permittivities, and pydefect 0.10.1 for the correction", "known_error": "Hydrogen's levels were 0.09 eV from measured ones on average in eight semiconductors."}, "notes": ["Charges from +1 to −1 were calculated, in a supercell of 48 atoms whose images lie 9.6 Å apart. There, at one mean-value k-point, away from Γ, VASP relaxed nine defect structures with PBEsol, and then, with r²SCAN, the best at each charge that the defect held. A relaxation stops, often at its first step in the second functional, once it is predicted to gain under 4 meV more in the first or 8 meV in the second, and that gain is counted. One that runs out of steps may have up to 50 meV left. The size correction (after Kumagai and Oba) uses a static permittivity of 9.7 to 10.1 by axis.", "Only its likeliest places were calculated, so a lower one may have been missed. Only the nearest neighbours are listed, so longer bonds may be left out.", "The remaining notes are on the crystal's structure and ground state.", "The gap in r²SCAN is typically 20 to 30% too narrow, by our tests."], "structure": {"cell": {"a": 5.117, "c": 10.201}, "sites": [["Be", "4a", 0, 0, 0], ["Si", "4b", 0, 0, 0.5], ["P", "8d", 0.2367, 0.25, 0.125]], "relaxed_in": "r²SCAN", "starting_structure": "a calculated one from the Alexandria database"}, "values": {"host_band_gap_eV": 1.87, "stable_charges": [1, -1], "transition_levels": [{"charges": "+1/-1", "above_valence_band_eV": 1.33, "below_conduction_band_eV": 0.54}]}, "ground_state": {"method": "r²SCAN", "program": "our DFT code", "energy_above_hull_meV_per_atom": 0, "magnetic_order": "none"}, "notes_on_the_results": {"notes": ["VASP then ran HSE06 on three of the defect's structures and on the perfect cell, with the atoms held. Those are the states that were stable in r²SCAN or might become so, and the hybrid hasn't tested any other charge. The valence-band top is the perfect cell's highest level, moved by r²SCAN's step from its k-point to the true top, and the gap of 1.9 eV is HSE06's by our DFT code.", "As the Fermi level rises through the gap, the defect's charge goes from +1 to −1. (+1/−1) lies 1.33 eV above the valence-band top and 0.54 eV below the conduction-band bottom. It takes more than one electron at once (negative U), and there the charge 0 lies 0.49 eV higher by a hydrogen-like estimate.", "Counting from the valence-band top, the study from r²SCAN's energies, in the same gap, has (+1/−1) at 1.34 eV.", "At a charge of +1, it has 1 P at 1.42 Å and 1 Be at 1.62 Å. At a charge of −1, it has 2 Si at 1.72 to 1.84 Å."]}, "run_times": {"this_property": ["Our DFT code, r²SCAN single point (8 atoms, 75 k-points): 4 s on 4 vCPUs (Intel Xeon 6975P-C).", "Our DFT code, HSE06 single point with band energies (8 atoms, 147 k-points, bands at 2 k-points): 4.2 min on 16 vCPUs (Intel Xeon).", "Our DFT code, r²SCAN single point with band energies (8 atoms, 147 k-points, bands at 4 k-points): 6 s on 4 vCPUs (Intel Xeon).", "Our DFT code, r²SCAN DFPT Γ-point phonons, permittivity and Born charges with their ground state (8 atoms, 200 k-points, 600-point k-mesh for the density and further k-points of its own for the field's response): 17 s on 16 vCPUs (AMD EPYC).", "pydefect, finite-size charge corrections, 11 runs: 2 to 3 s each on 4 vCPUs (AMD EPYC), summing to 28 s.", "Its runs, timed or not, include those on the perfect crystal, and the semilocal search for the defect's structures."]}}